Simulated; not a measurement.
{"formula": "Mn3Fe4V6O24", "space_group": "P-1", "property": "surface energy and band edges", "of": {"face": "(0 1 -1)", "termination": "O, with half a plane of Mn2O2 at 0.40 Å and VO2 at 1.18 Å beneath it as cut"}, "method": {"name": "r²SCAN+U (U = 1.7 eV on Mn, 2.5 eV on Fe and 1 eV on V) on a slab, with HSE06 for the band edges that are marked so", "program": "dft", "known_error": "Magnets with a gap are untested, and on ten faces of other crystals ionisation energies were on average 0.8 eV too low in r²SCAN and 0.4 eV off in HSE06, and up to 1.7 and 1.1 too low. No slab in those tests had a U."}, "notes": ["The slab was started in the crystal's magnetic order, and no other was tried at the face.", "The moments are sizes, for each element's outermost atoms, however deep those lie. Each is within a sphere whose radius is about 0.4 of its atom's shortest bond, so a change in that bond at the face changes the value by that alone.", "The cut isn't flat, but goes round some atoms.", "The cut breaks 9.0 Fe–O (2.00 to 2.09 Å) and 6.0 Mn–O (2.12 to 2.13 Å) bonds per nm², for the two new faces together.", "With a U, the d or f electrons at a face may have several states, and no other was sought.", "The slab is bare and stoichiometric. A learned potential (PET-OMat) chose its cut and starting positions, from which r²SCAN+U relaxed it, with its middle held. A reconstruction may have been missed.", "The remaining notes are on the crystal's structure and ground state.", "In our tests on oxides, the gap in r²SCAN with a U missed measured ones by 0.5 eV on average, and was about as often too wide as too narrow.", "r²SCAN+U can choose the wrong magnetic order, or give one to a crystal that really has none."], "structure": {"cell": {"a": 6.695, "b": 8.166, "c": 9.799, "alpha": 105.54, "beta": 106.14, "gamma": 102.47}, "sites": [["Mn", "1a", 0, 0, 0], ["Mn", "2i", 0.2856, 0.8049, 0.2942], ["Fe", "2i", 0.0461, 0.7102, 0.519], ["Fe", "2i", 0.3793, 0.455, 0.1083], ["V", "2i", 0.1026, 0.592, 0.8332], ["V", "2i", 0.2206, 0.1558, 0.7708], ["V", "2i", 0.3966, 0.2337, 0.3694], ["O", "2i", 0.0119, 0.2116, 0.6606], ["O", "2i", 0.0699, 0.5509, 0.6428], ["O", "2i", 0.1303, 0.5319, 0.1523], ["O", "2i", 0.13, 0.8023, 0.9161], ["O", "2i", 0.1824, 0.9395, 0.6906], ["O", "2i", 0.2168, 0.2038, 0.9558], ["O", "2i", 0.2366, 0.2873, 0.4684], ["O", "2i", 0.2559, 0.0246, 0.2342], ["O", "2i", 0.3317, 0.5356, 0.9226], ["O", "2i", 0.3561, 0.7624, 0.5043], ["O", "2i", 0.441, 0.3761, 0.2754], ["O", "2i", 0.4687, 0.2703, 0.7716]], "relaxed_in": "r²SCAN+U (U = 1.7 eV on Mn, 2.5 eV on Fe and 1 eV on V)", "starting_structure": "a calculated one from the Materials Project", "slab": {"atoms": 222, "thickness_A": 21.1, "surface_cell": {"a": 10.23, "b": 13.39, "gamma": 77.5}}}, "values": {"surface_energy_J_per_m2": 0.78, "ionisation_energy_eV": 6.59, "electron_affinity_eV": 5.15, "ionisation_energy_hse06_eV": 7.18, "electron_affinity_hse06_eV": 4.89, "gap_at_face_eV": 1.44, "tensile_surface_stress_averaged_over_directions_N_per_m": 2.6, "outer_atoms_move_out_from_slab_middle_A": {"O": -0.17}, "moment_within_spheres_of_topmost_atoms_μB": {"Mn": 4.04, "Fe": 3.75}, "their_moment_within_spheres_in_the_crystal_μB": {"Mn": 4.09, "Fe": 3.9}}, "ground_state": {"method": "r²SCAN+U", "program": "dft", "energy_above_hull_meV_per_atom": 0, "magnetic_order": "antiferromagnetic"}, "run_times": {"this_property": ["The learned potential PET-OMat, first guess at the structure, which DFT may not use (74 atoms): 20 s on 4 vCPUs (AMD EPYC).", "The learned potential PET-OMat, screening and relaxations of candidate slabs, 6 runs: from 8 s (at most 96 atoms) to 20 min (at most 200 atoms, 5 faces) on 16 vCPUs (AMD EPYC), summing to 43 min.", "r²SCAN+U relaxation in a fixed cell, 6 runs (4 k-points, spin-polarised, cell with vacuum): from 3.3 min (148 atoms, 6 steps) to 12 min (222 atoms, 10 steps) on 16 vCPUs (AMD EPYC), summing to 46 min.", "r²SCAN+U single point, 12 runs (spin-polarised): from 29 s (74 atoms, 18 k-points) to 6.0 min (222 atoms, 6 k-points, cell with vacuum) on 16 vCPUs (AMD EPYC), summing to 27 min.", "r²SCAN+U single point with band energies, 4 runs (spin-polarised): from 22 s (74 atoms, 8 k-points, bands at 1 k-point) to 14 min (222 atoms, 6 k-points, bands at 17 k-points, cell with vacuum) on 16 vCPUs (AMD EPYC), summing to 41 min.", "HSE06 single point with band energies (74 atoms, 6 k-points, bands at 1 k-point, spin-polarised): 89 s on 32 vCPUs (AMD EPYC).", "HSE06 single point, 3 runs (148 atoms, 2 k-points, spin-polarised, cell with vacuum): 8.0 to 8.1 min each on 16 vCPUs (AMD EPYC), summing to 24 min.", "Together these used 49 vCPU-hours.", "These runs were for 3 cuts of its faces together."]}}